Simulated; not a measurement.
{"formula": "La3MnFeS7", "space_group": "P6_3", "property": "lattice thermal conductivity", "of": {"temperature_K": 300}, "method": {"name": "the phonons' Boltzmann equation with three-phonon, four-phonon and isotope scattering but none by spins, and wave-like tunnelling between branches, on forces from r²SCAN", "program": "The DFT code, phono3py 4.13 and FourPhonon 1.3, with our own scripts for the force constants", "known_error": "In our test of r²SCAN near 300 K on 44 crystals that are bonded in three dimensions, it lay typically 13% above single crystals' measured values and 50% above polycrystals', and one in ten was off by a factor of 2. None of those was a metal or a magnet, or held hydrogen."}, "notes": ["The crystal is taken as perfectly ordered, and any mixing of its elements on one kind of site, as in a solid solution, would usually lower the conductivity, and greatly if their masses differ widely.", "The conductivity is a mean over directions, for the perfect lattice as it is at 0 K, whether or not that survives to this temperature.", "The force constants were fitted to the forces in 58 randomly displaced supercells, with Born charges found by perturbation theory with PBEsol+U, on the crystal as relaxed in that, with a U of 3.5 eV on Fe and 3.9 eV on Mn.", "The forces are those of the antiferromagnetic state that was calculated, at 0 K. Heat that the spins carry is left out, and so is their scattering of phonons. That scattering would lower the lattice's part, above all where the spins are disordered. In our test at 300 K, MnF₂, MnO and MnTe, and NiO and Fe₂O₃ with a U, came out at 0.7 to 1.4 times their measured conductivities, but Cr₂O₃ at 3.4 times.", "The strongest bonds set the cubic forces' share, which says little of a loosely held atom.", "The carriers' medians are weighted by the heat that each mode carries, and that of the free path needn't be the product of the other two. These medians follow whichever modes still carry the heat, so more scattering can raise them.", "Branches are counted from the lowest at each wavevector.", "The phonons' mesh has 275 wavevectors, and a listed mode's share of the heat is that of all its equivalent wavevectors together. The modes nearest Γ also stand for the longer waves that the mesh misses, so their shares, and those of the lowest frequencies, depend on the mesh.", "Tunnelling between branches is in the conductivity, and is left out of the shares of the heat and of the medians.", "The grains' walls are taken to scatter every phonon. The values by axis within one grain have the bulk crystal's tunnelling.", "An element's sites are numbered in the order in which the structure lists them.", "The heat capacity and the diffusivity too are the vibrations' alone.", "Wavevectors q are in the reciprocal axes of the conventional cell.", "The remaining notes are on the crystal's structure and ground state.", "r²SCAN can choose the wrong magnetic order, or give one to a crystal that really has none."], "caution": "The crystal's structure or ground state is in some doubt; see the notes after the results.", "values": {"conductivity_W_per_m_K": 1.7, "conductivity_by_axis_W_per_m_K": {"a": 1.5, "b": 1.5, "c": 2.0}, "isotopically_pure_conductivity_W_per_m_K": 1.7, "conductivity_in_100_nm_grains_W_per_m_K": 1.2, "conductivity_by_axis_within_one_100_nm_grain_W_per_m_K": {"a": 1.0, "b": 1.0, "c": 1.5}, "frequency_below_which_heat_is_carried_in_100_nm_grains_cm-1": {"50%": 41, "90%": 117}, "percent_of_heat_by_the_lowest_three_branches_in_100_nm_grains": 69, "lattice_thermal_diffusivity_mm2_per_s": 0.99, "isochoric_heat_capacity_MJ_per_m3_K": 1.68, "heat_carriers": {"median_free_path_nm": 46, "median_speed_km_per_s": 2.3, "median_lifetime_ps": 14, "percent_of_heat_capacity_that_carries_half_the_heat": 0.34}, "frequency_below_which_heat_is_carried_cm-1": {"50%": 35, "90%": 93}, "percent_of_heat_by_frequency_cm-1": {"0 to 20": 9, "20 to 40": 51, "40 to 60": 22, "60 to 80": 6, "80 to 100": 2, "100 to 120": 3, "120 to 140": 1, "140 to 160": 2, "over 160": 4}, "percent_of_heat_by_branch": {"1": 27, "2": 26, "3": 26, "4": 2, "5": 2, "6": 1, "7 to 72": 15}, "modes_that_carry_the_most_heat": [{"branch": 3, "at": "q = (1/5, 0, 1/11)", "equivalent_wavevectors": 12, "frequency_cm-1": 42, "speed_km_per_s": 4.1, "lifetime_ps": 14, "percent_of_heat": 8.9}, {"branch": 3, "at": "q = (1/5, 0, 0)", "equivalent_wavevectors": 6, "frequency_cm-1": 35, "speed_km_per_s": 4.1, "lifetime_ps": 20, "percent_of_heat": 7.9}, {"branch": 1, "at": "q = (1/5, 0, 1/11)", "equivalent_wavevectors": 12, "frequency_cm-1": 21, "speed_km_per_s": 2.3, "lifetime_ps": 33, "percent_of_heat": 6.5}, {"branch": 2, "at": "q = (1/5, 0, 1/11)", "equivalent_wavevectors": 12, "frequency_cm-1": 24, "speed_km_per_s": 2.5, "lifetime_ps": 25, "percent_of_heat": 6.1}, {"branch": 2, "at": "q = (1/5, 0, 0)", "equivalent_wavevectors": 6, "frequency_cm-1": 20, "speed_km_per_s": 2.6, "lifetime_ps": 38, "percent_of_heat": 6.0}, {"branch": 3, "at": "q = (0, 0, 1/11)", "equivalent_wavevectors": 2, "frequency_cm-1": 21, "speed_km_per_s": 4.1, "lifetime_ps": 56, "percent_of_heat": 4.8}, {"branch": 1, "at": "q = (1/5, 0, 0)", "equivalent_wavevectors": 6, "frequency_cm-1": 20, "speed_km_per_s": 2.6, "lifetime_ps": 30, "percent_of_heat": 4.7}, {"branch": 1, "at": "q = (1/5, 0, 2/11)", "equivalent_wavevectors": 12, "frequency_cm-1": 28, "speed_km_per_s": 2.2, "lifetime_ps": 20, "percent_of_heat": 2.9}], "heat_capacity_weighted_anharmonic_linewidth_percent_of_frequency": 2.7, "cubic_forces_at_classical_thermal_displacements_percent_of_harmonic": 19, "four_phonon_percent_of_heat_carrying_phonons_scattering": 6, "tunnelling_percent_of_conductivity": 15}, "structure": {"cell": {"a": 10.28, "c": 6}, "sites": [["La", "6c", 0.1396, 0.3755, 0], ["Mn", "2a", 0, 0, 0.2261], ["Fe", "2b", "1/3", "2/3", 0.5844], ["S", "2b", "1/3", "2/3", 0.2129], ["S", "6c", 0.0871, 0.2335, 0.4689], ["S", "6c", 0.1012, 0.5828, 0.7249]], "relaxed_in": "r²SCAN", "starting_structure": "a calculated one from the Materials Project"}, "ground_state": {"method": "r²SCAN", "program": "dft", "energy_above_hull_meV_per_atom": 0, "magnetic_order": "antiferromagnetic"}, "notes_on_the_results": {"notes": ["The conductivity would be 6% higher without four-phonon scattering, and unchanged in the relaxation-time approximation.", "Our own correction for the longest sound waves, which phono3py's mesh samples poorly, gives 16% of the conductivity.", "Tunnelling isn't calculated again for the mean values without four-phonon scattering, with one isotope of each element and in grains, but is held at 0.25 W/(m K).", "By the fitted force constants, the lowest optical mode at Γ is 52 cm⁻¹, moving the atoms mostly perpendicular to c, with 77% of its kinetic energy on La and 19% on S (14% on S2); and the lowest mode of the waves that double the cell, at M, is 42 cm⁻¹, moving the atoms mostly perpendicular to c, with 76% of its kinetic energy on La and 18% on S.", "A separate calculation of its harmonic spectrum, by frozen waves, found no imaginary mode at its own wavevectors.", "The remaining notes are on the crystal's structure and ground state.", "Without a U, the gap in r²SCAN of a compound with moments on an open d shell can be several times too narrow."]}, "run_times": {"this_property": ["Drawing of randomly displaced supercells: 2 s on 4 vCPUs (AMD EPYC).", "r²SCAN single point, 62 runs (spin-polarised): from 28 s (72 atoms, 3 k-points) to 4.6 min (120 atoms, 12 k-points) on 16 vCPUs (AMD EPYC), summing to 71 min.", "PBEsol+U single point (24 atoms, 36 k-points, spin-polarised): 52 s on 4 vCPUs (AMD EPYC).", "PBEsol+U single point (24 atoms, 112 k-points, spin-polarised): 29 s on 16 vCPUs (AMD EPYC).", "PBEsol+U relaxation (24 atoms, 36 k-points, spin-polarised, 6 steps): 43 s on 16 vCPUs (AMD EPYC).", "PBEsol+U single point with band energies, 4 runs (24 atoms, 112 k-points, spin-polarised): from 49 s (bands at 20 k-points) to 57 s (bands at 32 k-points) on 16 vCPUs (AMD EPYC), summing to 3.5 min.", "PBEsol+U DFPT permittivity and Born charges with their ground state (24 atoms, 54 k-points, 288-point k-mesh for the field's response in a reduced basis, spin-polarised): 18 min on 32 vCPUs (Intel Xeon).", "phono3py and FourPhonon, phonon Boltzmann transport with three-phonon scattering and randomly sampled four-phonon processes, after a fit of force constants to given forces (24 atoms, 275 three-phonon q-points): 3.5 min on 16 vCPUs (AMD EPYC).", "Together these used 31 vCPU-hours."]}}